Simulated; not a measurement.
{"property": "core-level binding energies and their shifts (XPS)", "molecule": "AlF3", "molecule_name": "aluminium trifluoride", "structure_from": "One conformer of a single free molecule, which r²SCAN+rVV10 in our DFT code relaxed from the learned potential OrbMol's. Some such vapours are largely dimers, and some of these compounds may never have been made.", "series": ["Core levels of compounds of Al, as free molecules, changing the ligands", "Core levels of the compounds MF3, as free molecules, changing the central atom M"], "definition": "A binding energy is the energy that takes one electron out of that atom's core shell, with the other electrons relaxed and the nuclei held, as in the main line of an X-ray photoelectron spectrum (XPS). It counts from the vacuum level. A shift is this line less the other, so that a positive one is a higher binding energy. Its initial-state part is the change in the depth of the shell's Kohn–Sham level without a hole, and its final-state part is the rest, which is negative where the hole is better screened. Satellites, multiplets and vibrations are left out.", "method": "Plane-wave PAW DFT in VASP 6.6.1, in r²SCAN, HSE06, RPBE and PBEsol, all on that one structure, with a cutoff of 450 eV, real-space projectors, Gaussian smearing of 0.05 eV and a cube 13 Å wide, with the Coulomb kernel cut off. The PAW files are Al_GW and F. Each energy is the difference of two self-consistent total energies, with and without the hole (ΔSCF). The hole is spherical and has no spin, and the rest of the core is frozen. The runs have no spin. The electron leaves the molecule. With a hole the bands' fillings are held, with few or no empty bands, so VASP's warnings of too few bands and of their order are expected. The energy is minimised until a step gains under 3 meV, or for at most 40 steps (twice, if those still gain over 30), in PBEsol from the ground state's orbitals, and then in each other functional from the last one's. That aims at the state which grows out of the ground state, though where the hole pulls an empty level down, electrons can drift into it. Charges are Bader's, from critic2, and count the hole's own. They're only a rough guide to a shift, since a hole makes its atom's basin swell, and the border between two atoms of one element moves easily.", "scale": "The calculation gives only differences, so each functional is made to match one measured line of each element, which no shift depends on: Al 2p3/2 at 72.7 eV from the Fermi level in aluminium (as given by Preobrajenski et al., 2021), with HSE06 made to match r²SCAN on AlCl3 gas instead; F 1s at 694.31 eV in HF gas (as given by Beach, 1985). ", "known_errors": "Our lab check was on free molecules. r²SCAN missed 90 measured shifts between two gases or two atoms of one by 0.14 eV on average, or 7% of their mean size (HSE06 by 0.16 eV, RPBE by 0.21 eV and PBEsol by 0.17 eV), and by 0.8 at most, and had the right sign in 86 of the 86 of 0.2 eV or more. That met our own marks. It didn't cover all of this molecule's elements. The scale of Al is set in a metallic crystal, and carries over to other materials less well. On such scales r²SCAN's binding energies of gases were off from measurements by -0.1 to +0.1 eV for Sn, -1.2 to -0.3 eV for Ti, -1.1 to -0.3 eV for Cr, +0.3 to +0.4 eV for Fe and +0.2 to +0.9 eV for Co (at most 0.3%), and no other element was tested. A distance between such a line and another element's has that error too, and shifts between like compounds should be surer. On the molecules by which we chose the PAW files, r²SCAN's shifts differed on average from those of all-electron PySCF, whose whole core relaxes, by 0.15 eV for Al (6%; 6 molecules; 0.09 eV in the final-state part alone) and 0.03 eV for F (3%; 8 molecules; 0.01 eV in the final-state part alone). A line also depends on its structure: bonds 0.02 Å shorter moved one molecule's Hf 4f by 0.22 eV.", "second_code": "PySCF repeated the shifts on the same structures, also with a spherical hole that has no spin, but always in the line's own shell, and with the whole core relaxed. Its r²SCAN has all electrons, scalar relativity (X2C), and Dyall's triple-zeta basis, with its core functions on the hole's atom. That missed 84 of our check's measured shifts by 0.14 eV on average, or 7%, where VASP's r²SCAN missed them by 0.13. Its CCSD(T) correlates the valence of a Hartree–Fock state, in which our own script holds the hole as a fixed potential. It has no relativity, and def2-TZVP, which is uncontracted on the hole's atom. That missed 59 of our check's measured shifts by 0.07 eV on average, or 3%, where VASP's r²SCAN missed them by 0.10.", "lines": [{"line": "Al 2p3/2", "atom": "Al1", "which_is": "Al bonded to 3 F", "atoms_like_it_with_itself": 1, "bond_lengths_ang": {"F": [1.63, 1.63, 1.63]}, "binding_energy_eV": {"r²SCAN": 83.55, "HSE06": 83.61, "RPBE": 83.35, "PBEsol": 83.37}, "shifts": [{"from": "free AlCl3's Al bonded to 3 Cl", "eV": {"r²SCAN": 0.91, "HSE06": 0.97, "RPBE": 0.96, "PBEsol": 0.97}, "initial-state_part_in_r²SCAN_eV": -0.66, "final-state_part_in_r²SCAN_eV": 1.57}], "that_shift_in_PySCF": {"eV": {"r²SCAN": 0.74, "CCSD(T)": 0.81}}, "in_r²SCAN": {"bader_charge_without_and_with_the_hole_e": [2.5, 3.04]}}, {"line": "F 1s", "atom": "F2", "which_is": "F bonded to Al", "atoms_like_it_with_itself": 3, "bond_lengths_ang": {"Al": [1.63]}, "binding_energy_eV": {"r²SCAN": 693.13, "HSE06": 693.1, "RPBE": 692.97, "PBEsol": 693.15}, "shifts": [{"from": "free HF's F bonded to H", "eV": {"r²SCAN": -1.17, "HSE06": -1.21, "RPBE": -1.34, "PBEsol": -1.16}, "initial-state_part_in_r²SCAN_eV": -0.1, "final-state_part_in_r²SCAN_eV": -1.07}], "that_shift_in_PySCF": {"eV": {"r²SCAN": -1.18, "CCSD(T)": -1.15}}, "in_r²SCAN": {"bader_charge_without_and_with_the_hole_e": [-0.83, 0.04]}}], "agreement_of_the_functionals": {"shifts_whose_sign_they_agree_on": 2, "shifts_whose_sign_they_disagree_on": 0, "their_mean_span": "0.12 eV, or 11% of the shifts' mean size"}, "structure": {"about": "In Å. The atoms with lines are numbered.", "atoms": ["Al1 0.00 0.00 0.00", "F2 -0.66 0.59 -1.36", "F 0.76 0.99 1.04", "F -0.10 -1.59 0.33"]}, "run_times": ["a molecule's ground state and core hole in PySCF, in r²SCAN, 2 runs (4 atoms): 23 to 26 s each on 16 vCPUs (AMD EPYC).", "a molecule's ground state and core hole in PySCF, in CCSD(T), 2 runs (4 atoms): 55 to 69 s each on 16 vCPUs (AMD EPYC, Intel Xeon)."]}